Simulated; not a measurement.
{"formula": "Y4AuZn2Al", "space_group": "R-3m", "property": "relaxed structure and formation energy", "method": {"name": "r²SCAN", "program": "our DFT code", "known_error": "On alloys and other crystals with few anions or none in our tests, it missed measured formation enthalpies by 0.05 eV per atom and volumes by 1.5% on average. Its competing phases and elements may have used any of our builds. Put on one zero, their energies agreed within 0.13 meV per atom in nine of ten, but about one magnetic run in fifty ended in another state."}, "notes": ["A learned potential took the relaxation's first steps, and DFT finished it. No distortion of lower symmetry was looked for, except any that an order of spins or orbitals brings, so the crystal may be unstable against one.", "The values with spin–orbit coupling rest on a further run, with no atom moved. All the others leave it out. In our tests on six compounds, our DFT code and VASP differed by 0.01 eV per atom on average in the coupling's effect on the formation energy.", "The hull is built from a list of measured and predicted phases of these elements, in the same method. Most of those were relaxed by a learned potential and then loosely by DFT, which in a few left the potential's cell as it was.", "In our tests the cohesive energies of 22 transition metals missed by 0.4 eV per atom on average, and a compound carries its elements' errors in proportion.", "The states at the Fermi level are averaged over about 0.1 eV.", "A label such as Y1 counts that element's sites, in the structure's order.", "The formation energy is relative to hcp Y (ferromagnetic in r²SCAN, unlike the real metal; the moments lower that metal by about 40 meV per Y atom), fcc Au, hcp Zn and fcc Al.", "Our list of phases has no other structure of this formula, so none was compared."], "values": {"formation_energy_eV_per_atom": -0.539, "energy_above_hull_meV_per_atom": 18, "cohesive_energy_eV_per_atom": 3.84, "band_gap_eV": 0.0, "states_at_fermi_level_per_eV_per_atom": 0.59, "unenhanced_sommerfeld_coefficient_mJ_per_K2_per_mol_of_atoms": 1.38, "density_g_per_cm3": 6.41, "volume_Å3_per_atom": 22.99, "magnetic_order": "none", "formation_energy_with_spin_orbit_eV_per_atom": -0.549, "band_gap_with_spin_orbit_eV": 0.0, "states_at_fermi_level_with_spin_orbit_per_eV_per_atom": 0.57, "dimensions_of_bonding": 3, "is_polar": false, "nearest_neighbours_Å": {"Y–Au": 3.05, "Y–Zn": 3.05, "Y–Al": 3.12}, "neighbours": {"Y1": "4 Zn at 3.05 Å, 1 Au at 3.05 Å, 3 Al at 3.12 Å and 6 Y (3 at 3.58 and 3 at 3.65 Å)", "Y2": "3 Au at 3.09 Å, 1 Al at 3.15 Å, 4 Zn (3 at 3.16 and 1 at 3.17 Å) and 6 Y (3 at 3.53 and 3 at 3.58 Å)", "Au": "8 Y (2 at 3.05 and 6 at 3.09 Å) [cube]", "Zn": "8 Y (4 at 3.05, 3 at 3.16 and 1 at 3.17 Å)", "Al": "8 Y (6 at 3.12 and 2 at 3.15 Å)"}, "shortest_distances_of_other_pairs_Å": {"Zn–Al": 3.52, "Au–Zn": 3.65}, "lowest_mixture_of_other_formulas": [{"formula": "Y2Au", "space_group": "Pnma", "share_of_atoms": 0.375, "formation_energy_eV_per_atom": -0.709, "structure_is_from": "the Materials Project"}, {"formula": "YZn", "space_group": "Pm-3m", "share_of_atoms": 0.25, "formation_energy_eV_per_atom": -0.385, "structure_is_from": "the Materials Project"}, {"formula": "Y2Zn3Al", "space_group": "Cm", "share_of_atoms": 0.25, "formation_energy_eV_per_atom": -0.487, "structure_is_by_analogy": true}, {"formula": "YAl2", "space_group": "Fd-3m", "share_of_atoms": 0.125, "formation_energy_eV_per_atom": -0.581, "structure_is_from": "the Materials Project"}], "energy_above_that_mixture_meV_per_atom": 18}, "structure": {"cell": {"a": 5.065, "c": 24.83}, "sites": [["Y", "6c", 0, 0, 0.1227], ["Y", "6c", 0, 0, 0.3731], ["Au", "3a", 0, 0, 0], ["Zn", "6c", 0, 0, 0.2455], ["Al", "3b", 0, 0, 0.5]], "relaxed_in": "r²SCAN", "before_relaxation": {"source": "a calculated one from the Alexandria database", "space_group": "R-3m", "cell": {"a": 5.085, "c": 24.948}, "sites": [["Y", "6c", 0, 0, 0.1239], ["Y", "6c", 0, 0, 0.3742], ["Au", "3a", 0, 0, 0], ["Zn", "6c", 0, 0, 0.2462], ["Al", "3b", 0, 0, 0.5]]}}, "notes_on_the_results": {"notes": ["No lower state came from starting with parallel spins."]}, "run_times": {"relaxation_and_ground_state": ["The learned potential PET-MAD, first guess at the structure, which DFT may not use (8 atoms): 10 s on 4 vCPUs (AMD EPYC).", "Our DFT code, r²SCAN single point, 5 runs (8 atoms): from 7 s (196 k-points, light settings) to 13 s (196 k-points, spin-polarised, light settings) on 4 vCPUs (AMD EPYC), summing to 53 s.", "Our DFT code, r²SCAN relaxation (8 atoms, 242 k-points, 5 steps): 7 s on 16 vCPUs (AMD EPYC).", "Our DFT code, r²SCAN single point with band energies (8 atoms, 256 k-points, bands at 150 k-points): 5 s on 16 vCPUs (AMD EPYC).", "Our DFT code, r²SCAN single point with density of states (8 atoms, 108 k-points, 864-point k-mesh for the density of states): 11 s on 4 vCPUs (AMD EPYC).", "Our DFT code, r²SCAN+SOC single point with density of states (8 atoms, 108 k-points, 864-point k-mesh for the density of states): 17 s on 16 vCPUs (AMD EPYC).", "Together these used 13 vCPU-minutes."]}}